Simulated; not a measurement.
{"formula": "La2ZrN2S2", "space_group": "I4/mmm", "property": "point defect", "of": {"defect": "S vacancy"}, "method": {"name": "r²SCAN supercell at one k-point, searched from several starting structures in PBEsol, corrected for its size, and set against HSE06's band edges", "program": "VASP 6.6.1, with our DFT code for the band edges and the permittivity, and pydefect 0.10.1 for the correction", "known_error": "Seven anion vacancies' levels were 0.6 eV from measured ones on average; formation energies were 0.5 eV off for Schottky and Frenkel pairs, nearly all in halides, and a like calculation of neutral oxygen vacancies was 0.8 eV off."}, "caution": "Some of these results are doubtful; see the notes after them.", "values": {"stable_charges": null, "transition_levels": null, "formation_energy_with_fermi_level_at_valence_band_top_eV": null, "formation_energy_with_fermi_level_in_mid_gap_eV": null}, "structure": {"cell": {"a": 4.272, "c": 14.745}, "sites": [["La", "4e", 0, 0, 0.3808], ["Zr", "2a", 0, 0, 0], ["N", "4c", 0, 0.5, 0], ["S", "4e", 0, 0, 0.1778]], "relaxed_in": "r²SCAN", "starting_structure": "a calculated one from the Alexandria database"}, "ground_state": {"method": "r²SCAN", "program": "our DFT code", "energy_above_hull_meV_per_atom": 29, "magnetic_order": "none"}, "notes_on_the_results": {"notes": ["By its imaginary polar vibration the perfect crystal would distort at 0 K, and these numbers are for the undistorted form.", "Charges from +2 to 0 were calculated, in a supercell of 49 atoms whose images lie 9.6 Å apart. There, at one mean-value k-point, away from Γ, VASP relaxed six defect structures with PBEsol, and then, with r²SCAN, the best at each charge that the defect held. A relaxation stops, often at its first step in the second functional, once it is predicted to gain under 4 meV more in the first or 8 meV in the second, and that gain is counted. One that runs out of steps may have up to 50 meV left. The size correction (after Kumagai and Oba) uses a static permittivity taken as 52 to over 200 by axis. In our DFT code's perturbation theory with r²SCAN a polar vibration is imaginary, at 150i cm⁻¹, so the crystal has no static permittivity of its own, and that vibration is taken as real and very soft.", "The band edges are HSE06's, by our DFT code, 1.7 eV apart. Aligned by the mean electrostatic potential, HSE06's valence-band top lies 0.51 eV below r²SCAN's, and its conduction-band bottom 0.12 eV above r²SCAN's, whose gap is 1.03 eV with the supercell's settings. Unless it is said below, a deep level stays put while those edges move, so its depth changes by that edge's shift.", "The defect's levels aren't settled, since the perfect crystal itself gains by the distortion that the defect sets off.", "What follows is what came out all the same, and none of it is settled. Started from the distortion around one of the defect's states, the perfect supercell falls by 0.51 eV in PBEsol, and each state's energy may hold a gain of that kind. As the Fermi level rises through the gap, the defect's charge goes from +2 to +1, then 0. (+2/+1) lies 1.58 eV above the valence-band top and 0.08 eV below the conduction-band bottom. (+1/0) isn't settled: at a charge of 0, a further electron may well be held like the one before it, but this method can't show by how much. It isn't known whether the defect can turn negative.", "At a charge of +2, its nearest Zr (at first 2.62 Å away) moves about 0.05 Å outwards, and its 5 nearest La (at first 2.99 to 3.14 Å away) move about 0.05 Å outwards. At a charge of +1, with one unpaired electron and 64% of the atoms' spin on one Zr and five La, its nearest Zr (at first 2.62 Å away) moves about 0.05 Å outwards, and its 5 nearest La (at first 2.99 to 3.14 Å away) move about 0.05 Å inwards.", "Formation energy, not settled: 0.59 eV with the Fermi level in mid-gap (−1.06 eV at the valence-band top and 2.16 eV or less at the conduction-band bottom), with a chemical potential, counted from the element at 0 K, of −1.73 eV for S, in equilibrium with solid Zr₃N₄ from the Materials Project, solid La₃NS₃ from the Materials Project, solid La₂S₃ from the Materials Project and solid LaZr₄N₆ from Alexandria. By these energies the crystal can't form from N₂ at 1000 K and 1 bar (−1.03 eV for N), so, of the growths that its competing phases allow, the one that needs the least of that gas is taken, whether or not it is the best. Where the energy is below zero, the defect would form until it had moved the Fermi level. These energies put the crystal 29 meV per atom above its competing phases of other formulas, which is within the functional's error, so it is taken as level with them, which narrows the chemical potentials' range or fixes them.", "Much of the conduction-band bottom lies on La, whose 4f levels r²SCAN misplaces, so the defect's levels are less sure than usual.", "These further numbers aren't settled. By r²SCAN's own states, at +2, +1 and 0, (+1/0) lies 0.11 eV inside the conduction band.", "The remaining notes are on the crystal's structure and ground state.", "At its size, the gap in r²SCAN is typically 20 to 40% too narrow, by our tests, and can be under half the real one."]}, "run_times": {"this_property": ["Our DFT code, r²SCAN single point (7 atoms, 64 k-points): 8 s on 4 vCPUs (Intel Xeon).", "Our DFT code, HSE06 single point (7 atoms, 147 k-points): 37 s on 16 vCPUs (Intel Xeon).", "Our DFT code, r²SCAN single point with band energies (7 atoms, 147 k-points, bands at 4 k-points): 9 s on 4 vCPUs (Intel Xeon).", "Our DFT code, r²SCAN DFPT Γ-point phonons, permittivity and Born charges with their ground state (7 atoms, 200 k-points, further k-points of its own for the field's response): 50 s on 16 vCPUs (Intel Xeon).", "pydefect, finite-size charge corrections, 6 runs: 2 to 4 s each on 4 vCPUs (AMD EPYC), summing to 18 s.", "Its runs, timed or not, include those on the perfect crystal, and any on an element, but not those behind its hull of competing phases."]}}